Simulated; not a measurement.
{"formula": "Cs4Sn2Te7", "space_group": "C2/c", "property": "electric field gradients and quadrupole couplings", "method": {"name": "r²SCAN+rVV10", "program": "dft", "known_error": "In our tests on 74 crystals, 83 quadrupole couplings of various elements lay typically 10% from the measured ones, and within 25% four times in five, though small ones can be far off."}, "notes": ["The gradients are for atoms at rest. Vzz is the tensor's principal value of largest size. A coupling is the size of eQVzz/h, for the isotope's tabulated quadrupole moment Q (Stone, IAEA, INDC(NDS)-0833, 2021). A site's number counts its element's sites in the structure's order.", "Spin–orbit coupling is left out, which can move the gradients at and beside Sn and Te. In our tests it moved some heavy elements' by next to nothing, and Bi's in Bi₂Se₃ by over half.", "The remaining notes are on the crystal's structure and ground state.", "The gap in r²SCAN+rVV10 is typically 20 to 30% too narrow, by our tests.", "With spin–orbit coupling a gap in r²SCAN+rVV10 is usually too narrow, so it needn't be nearer the real one than the gap without."], "caution": "Some of these results are doubtful; see the notes after them.", "structure": {"cell": {"a": 16.515, "b": 7.838, "c": 19.025, "beta": 105.84}, "sites": [["Cs", "8f", 0.0915, 0.2261, 0.4366], ["Cs", "8f", 0.2429, 0.2116, 0.8532], ["Sn", "8f", 0.0471, 0.2691, 0.6526], ["Te", "4e", 0, 0.9594, 0.25], ["Te", "8f", 0.0776, 0.429, 0.2371], ["Te", "8f", 0.0853, 0.2797, 0.9674], ["Te", "8f", 0.2047, 0.2019, 0.6431]], "relaxed_in": "r²SCAN+rVV10", "starting_structure": "a calculated one from the Materials Project"}, "values": {"sites": {"Cs1": {"Vzz_1e21_V_per_m2": 3.14, "asymmetry": 0.44, "Vzz_axis": "at 39° to its shortest bond (to Te)", "isotope": "133Cs", "quadrupole_coupling_size_MHz": 0.261, "highest_NQR_line_MHz": 0.055}, "Cs2": {"Vzz_1e21_V_per_m2": 2.74, "asymmetry": 0.94, "Vzz_axis": "at 29° to its shortest bond (to Te)", "isotope": "133Cs", "quadrupole_coupling_size_MHz": 0.227, "highest_NQR_line_MHz": 0.044}, "Sn": {"Vzz_1e21_V_per_m2": -10.3, "asymmetry": 0.92}, "Te1": {"Vzz_1e21_V_per_m2": -51.0, "asymmetry": 0.37}, "Te2": {"Vzz_1e21_V_per_m2": -67.2, "asymmetry": 0.84}, "Te3": {"Vzz_1e21_V_per_m2": 61.9, "asymmetry": 0.12}, "Te4": {"Vzz_1e21_V_per_m2": 60.7, "asymmetry": 0.07}}}, "ground_state": {"method": "r²SCAN+rVV10", "program": "dft", "energy_above_hull_meV_per_atom": 6, "magnetic_order": "none"}, "notes_on_the_results": {"notes": ["Where the asymmetry is near 1, Vzz's sign and axis say little.", "The remaining notes are on the crystal's structure and ground state.", "The ground state's band edges weren't searched for again with spin–orbit coupling, so its gap with that may be too wide."]}, "run_times": {"this_property": ["r²SCAN+rVV10 single point with electric field gradients (26 atoms, 36 k-points): 29 s on 16 vCPUs (AMD EPYC)."]}}